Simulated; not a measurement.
{"formula": "CsHoCoSe3", "space_group": "Cmcm", "property": "electronic permittivity and Born charges", "method": {"name": "HSE06 perturbation theory, with the ions held, on the structure from r²SCAN+rVV10, in its magnetic order and averaged over that order's domains", "program": "our DFT code", "known_error": "In our tests of HSE06 on 15 magnetic insulators, beside four in which it gave no value or didn't finish, the electronic permittivity was typically 6% from the measured one, and no crystal's mean error was much over 10%, except in two compounds of Eu, whose values were 20 and 51% too high, but no tested crystal had 4f in the core."}, "notes": ["The structure's stability wasn't tested in HSE06.", "The remaining notes are on the crystal's structure and ground state.", "Ho is calculated as trivalent, with its 4f electrons held in the core, so their moment and levels are left out. Its PAW file is pslibrary's, regenerated with an added f projector that was set by agreement with VASP.", "r²SCAN's large moments can open a gap in a chalcogenide or pnictide of Fe, Co or Ni that is really a metal, as FeSe is, though a real gap may also be over twice as wide.", "r²SCAN+rVV10 can choose the wrong magnetic order, or give one to a crystal that really has none."], "caution": "Some of these results are doubtful; see the notes after them.", "structure": {"cell": {"a": 4.074, "b": 15.809, "c": 10.758}, "sites": [["Cs", "4c", 0, 0.2598, 0.25], ["Ho", "4a", 0, 0, 0], ["Co", "4c", 0, 0.5356, 0.25], ["Se", "4c", 0, 0.9468, 0.25], ["Se", "8f", 0, 0.3824, 0.5618]], "relaxed_in": "r²SCAN+rVV10", "starting_structure": "a calculated one from the Materials Project"}, "values": {"electronic_permittivity": null, "refractive_index": null, "principal_refractive_indices": null, "birefringence": null, "reflectance_below_the_gap": null, "electronic_polarisability_Å3_per_formula_unit": null, "electronic_permittivity_tensor": null, "born_charges_e": null}, "ground_state": {"method": "r²SCAN+rVV10", "program": "our DFT code", "energy_above_hull_meV_per_atom": 0, "magnetic_order_without_4f_moments": "antiferromagnetic"}, "notes_on_the_results": {"notes": ["The numbers that follow are only as calculated, and are too unsure to count as results. The response to a field didn't converge with the k-points of our usual mesh, and a run on a finer one gave no result.", "Electronic permittivity ε∞, with the ions held: 5.76 along a, 4.12 along b and 5.78 along c, with a mean of 5.22. Well below the gap and above the vibrations, the mean gives a refractive index of 2.284, and the birefringence is 0.374.", "Born charges in e, as means over directions: Cs +1.45 (principal values +1.12, +1.25 and +1.98), Ho +3.64 (principal values +1.54, +4.59 and +4.80), Co +1.21 (principal values +0.62, +1.48 and +1.52), Se1 −2.05 (principal values −2.84, −2.28 and −1.04), Se2 −2.12 (principal values −2.45, −2.32 and −1.60).", "Where the gap without exact exchange is narrow or closed, as it is here, HSE06's electronic permittivity can be far off."]}, "run_times": {"this_property": ["Our DFT code, HSE06 single point (24 atoms, 12 k-points, spin-polarised): 20 min on 16 vCPUs (AMD EPYC).", "Our DFT code, HSE06 DFPT permittivity and Born charges with their ground state (24 atoms, 12 k-points, spin-polarised): 2.4 h on 32 vCPUs (AMD EPYC).", "Our DFT code, PBEsol+U single point, 4 runs (24 atoms, spin-polarised): from 36 s (8 k-points, light settings) to 48 s (16 k-points) on 4 vCPUs (AMD EPYC), summing to 2.8 min.", "Our DFT code, PBEsol+U single point (24 atoms, 60 k-points, spin-polarised): 57 s on 16 vCPUs (AMD EPYC).", "Our DFT code, PBEsol+U search for the lowest filling of the orbitals, 2 runs (24 atoms, 4 k-points, spin-polarised, light settings): 25 to 80 s each on 4 vCPUs (AMD EPYC).", "Our DFT code, PBEsol+U single point with band energies, 5 runs (24 atoms, 60 k-points, spin-polarised): from 51 s (bands at 17 k-points) to 1.8 min (bands at 69 k-points) on 16 vCPUs (AMD EPYC), summing to 6.2 min.", "Our DFT code, HSE06 DFPT permittivity and Born charges with their ground state, out of memory (24 atoms, 60 k-points, spin-polarised): 4.6 h on 32 vCPUs (AMD EPYC).", "Together these used 232 vCPU-hours."]}}